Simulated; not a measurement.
{"formula": "Mg3Pt3CuZn2", "space_group": "P-62m", "property": "plasma frequency and Fermi velocity", "method": {"name": "r²SCAN", "program": "The DFT code and BoltzTraP2 26.3.1", "known_error": "In our tests on 28 metals, its plasma frequencies missed the measured ones by 13% in the median and were mostly too high, most of all in the magnets Fe and FeSn, at 1.7 and 2.6 times the measured."}, "notes": ["BoltzTraP2 interpolated the bands from 357 irreducible k-points. The sums over the Fermi surface are at 300 K, without spin–orbit coupling. The plasma frequency is Drude's, unscreened. All electrons are taken to have one mean free path λ, which isn't calculated. Correlations that make electrons heavier are left out."], "values": {"plasma_frequency_eV": 5.7, "rms_fermi_velocity_1e5_m_per_s": 8.26, "resistivity_times_mean_free_path_1e-16_ohm_m2": 13.5, "lowest_plasma_frequency_eV": 5.15, "highest_plasma_frequency_eV": 5.95, "resistivity_times_mean_free_path_along_best_axis_1e-16_ohm_m2": 12.7, "resistivity_times_mean_free_path_along_worst_axis_1e-16_ohm_m2": 15.3}, "structure": {"cell": {"a": 7.364, "c": 2.832}, "sites": [["Mg", "3f", 0.2913, 0, 0], ["Pt", "3g", 0.6305, 0, 0.5], ["Cu", "1b", 0, 0, 0.5], ["Zn", "2c", "1/3", "2/3", 0]], "relaxed_in": "r²SCAN", "starting_structure": "a calculated one from the Alexandria database"}, "ground_state": {"method": "r²SCAN", "program": "dft", "energy_above_hull_meV_per_atom": 77, "magnetic_order": "none"}, "notes_on_the_results": {"notes": ["The plasma frequency is 5.95 eV in the ab plane and 5.15 along c, with a root mean square of 5.70. On their own k-mesh, these sums have 0.27 states per eV and atom at the Fermi level.", "The resistivity times λ is 12.7 × 10⁻¹⁶ Ω m² in the ab plane and 15.3 along c, with a harmonic mean of 13.5."]}, "run_times": {"this_property": ["r²SCAN single point with band energies, 2 runs (9 atoms, 378 k-points): 17 s (bands at 72 k-points) and 23 s (bands at 144 k-points) on 4 vCPUs (AMD EPYC).", "r²SCAN single point with band energies, 3 runs (9 atoms, 378 k-points): from 14 s to 33 s (both of those: bands at 320 k-points) on 16 vCPUs, summing to 68 s.", "BoltzTraP2, band interpolation and Boltzmann transport, 3 runs (9 atoms): from 11 s (8 bands, 357 irreducible k-points) to 15 s (8 bands, 144 irreducible k-points) on 4 vCPUs (Intel Xeon), summing to 39 s.", "Together these used 23 vCPU-minutes."]}}